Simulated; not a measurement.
{"property": "binding energies and charge levels of a defect pair", "host": "θ-Al₂O₃", "formula": "Al2O3", "space_group": "C2/m", "defect": "Si on a site of Al next to a vacancy of O", "symbol": "Si_Al–v_O", "method": "The defects' values and the gaps are calculated by DFT, and not measured. The main ones are the hybrid HSE06's, with PBE0's and r²SCAN's beside them where those were obtained. The program is the DFT code, a plane-wave PAW code, at 420 eV, with one mean-value k-point in each supercell. In every functional the cell is held at r²SCAN's lattice, and the host's sites and the distances between them are r²SCAN's. At each charge r²SCAN relaxed many starts in the small cell (sites, bonds made or broken, spins and random moves), and the best of those in the main cell. HSE06 then relaxed the best few at the charges that might be stable, with further starts where a carrier might settle on one atom. PBE0, whose gap is wider, relaxed HSE06's lowest states again. Charged cells have Kumagai and Oba's correction (Phys. Rev. B 89, 195205), by our own code, with the static permittivity. Band edges are the perfect crystal's in the same functional, a hybrid's from a coarse mesh plus r²SCAN's change to a fine one, and they aren't shifted to the measured gap. A state of the pair counts only if its parts' own sites are within 1.33 times the shortest distance between such sites, or a guest that has left its site is itself that near. A charge that had seemed stable with them further apart had a second search, for nearest pairs alone. Some of the pair's states weren't run in PBE0 or the large cell. A hybrid's band edges have the atoms where its own relaxed perfect supercell has them. As a check of the size, r²SCAN's lowest structures were relaxed again in the large cell. There is no spin–orbit coupling, dispersion term or vibrational energy. Each run's spin is collinear and fixed. Open shells with no net spin were tried only on dangling bonds in a covalent crystal, or where some moments had turned over by themselves. Holes on separate anions were mostly tried only with parallel spins, so their net spin is undecided.", "known_error": "Against 60 measured levels of pairs, most of them in Si and none a deep one in an oxide, this method's HSE06 missed by 0.09 eV on average and by at most 0.42, so close levels or spins may be in the wrong order, and 14 of the 60 came out metastable or at or beyond a band's edge. Against 18 measured binding energies HSE06 missed by 0.21 eV on average and by at most 0.74, nearly always binding too strongly. Other functionals' values weren't checked against measurements. Levels in wide-gap oxides and nitrides are probably less sure, since they move with the share of exact exchange. The large cell moved about 95% of r²SCAN's levels and bindings by 0.09 eV or less, though it tends to move a layered host's further. Searching 61 defects again, with three times the random moves, found a lower state in HSE06 for 5 of them, by 0.2 to 0.5 eV, and at 7 of 183 stable charges.", "definitions": "The two parts are nearest neighbours of their kinds of site, and an interstitial lies beside its partner or on an atom beside it. A binding energy is the separate parts' energy less the pair's, so it's positive where they attract. At a fixed charge the parts share it in the cheapest way that their counted states allow, which may leave a hole (h⁺) or an electron (e⁻) to the crystal. At a given Fermi level each has its own stable charge, and electrons come and go at that level. A neutral defect is the lowest of its neutral state and its charged ones with their carriers given to the crystal, at the band's edge or self-trapped. Each charge has the lowest sites, shape and spin that were found for it, so a level may join states on unlike sites. Levels are thermodynamic. Stable charges, structures and unlabelled values are HSE06's. A level at or just beyond an edge is of a localised state, and may lie inside the real gap, above all where HSE06's is too narrow. Another functional's values are for the same charges, from its own valence band, and may lie outside its own gap. They're left out where no such state was obtained in it, or its lowest isn't counted. A state isn't counted if a carrier has over 30% of its weight spread on the far half of the atoms, so shallow, hydrogen-like levels are missing, and such a donor or acceptor shows as charged across the gap. Nor is one in which the host breaks down at an extreme charge, by joining its anions with more holes than the parts bring or by further atoms leaving their sites, though most that have a milder charge's shape do count, as do most pairs with v_O at +2. Such states weren't searched in full. Where a note says that a state is so much lower as another defect, with its parts further apart or in a distorted cell, that is before any charge correction. A state's energy is its cell's less the perfect cell's, with its electrons exchanged at the valence band's top and no reservoir for its atoms. Its nearest atoms are in Å from its middle. An atom's moment is the spin in its share of the cell, which can be a neighbour's dangling bond's. A small v is a vacancy.", "notes_with_values_in_HSE06_unless_they_name_another_method": ["Some of these results are doubtful; see the notes after them."], "band_gap_eV": {"HSE06": 6.58, "PBE0": 7.32, "r2SCAN": 5.55}, "binding_energies": {"at_fixed_charge": [{"reaction": "Si_Al(+1) + v_O(+2) → Si_Al–v_O(+3)", "binding_eV": {"HSE06": -1.13, "r2SCAN": -1.17}}, {"reaction": "Si_Al(+1) + v_O(0) → Si_Al–v_O(+1)", "binding_eV": {"HSE06": 0.4, "PBE0": 0.4, "r2SCAN": 0.46, "r2SCAN_in_the_large_cell": 0.45}}, {"reaction": "Si_Al(0) + v_O(0) → Si_Al–v_O(0)", "binding_eV": {"HSE06": 1.16, "PBE0": 1.16, "r2SCAN": 1.2, "r2SCAN_in_the_large_cell": 1.21}}, {"reaction": "Si_Al(-1) + v_O(0) → Si_Al–v_O(-1)", "binding_eV": {"HSE06": 1.27, "PBE0": 1.28, "r2SCAN": 1.32, "r2SCAN_in_the_large_cell": 1.3}}, {"reaction": "Si_Al(-1) + v_O(-1) + 2 e⁻ → Si_Al–v_O(-4)", "binding_eV": {"HSE06": 1.47}}], "by_fermi_level_in_HSE06": [{"fermi_level": "the valence band's top", "reaction": "Si_Al(+1) + v_O(+2) → Si_Al–v_O(+3)", "binding_eV": {"HSE06": -1.13}}, {"fermi_level": "mid-gap", "reaction": "Si_Al(+1) + v_O(+2) + 2 e⁻ → Si_Al–v_O(+1)", "binding_eV": {"HSE06": 0.35}}, {"fermi_level": "the conduction band's bottom", "reaction": "Si_Al(-1) + v_O(-1) + 2 e⁻ → Si_Al–v_O(-4)", "binding_eV": {"HSE06": 1.47}}], "between_neutral_defects_in_HSE06": {"binding_eV": {"HSE06": 1.16}, "with_their_carriers_in_the_crystal": []}}, "stable_charges_in_HSE06": [3, 1, 0, -1, -4], "charge_transition_levels": [{"transition": "(+3/+1)", "above_valence_band_eV": {"HSE06": 2.54, "r2SCAN": 1.61}, "below_conduction_band_in_HSE06_eV": 4.03}, {"transition": "(+1/0)", "above_valence_band_eV": {"HSE06": 5.49, "PBE0": 5.89, "r2SCAN": 4.59, "r2SCAN_in_the_large_cell": 4.59}, "below_conduction_band_in_HSE06_eV": 1.08}, {"transition": "(0/-1)", "above_valence_band_eV": {"HSE06": 6.02, "PBE0": 6.41, "r2SCAN": 5.29, "r2SCAN_in_the_large_cell": 5.29}, "below_conduction_band_in_HSE06_eV": 0.56}, {"transition": "(-1/-4)", "above_valence_band_eV": {"HSE06": 6.49, "PBE0": 6.88, "r2SCAN": 5.61, "r2SCAN_in_the_large_cell": 5.58}, "below_conduction_band_in_HSE06_eV": 0.09}], "levels_of_metastable_charges_between": [{"transition": "(+3/+2)", "above_valence_band_eV": {"HSE06": 3.18, "r2SCAN": 2.1}, "below_conduction_band_in_HSE06_eV": 3.39}, {"transition": "(+2/+1)", "above_valence_band_eV": {"HSE06": 1.9, "r2SCAN": 1.12}, "below_conduction_band_in_HSE06_eV": 4.67}, {"transition": "(-2/-3)", "above_valence_band_eV": {"HSE06": 6.21, "r2SCAN": 5.35}, "below_conduction_band_in_HSE06_eV": 0.37}, {"transition": "(-3/-4)", "above_valence_band_eV": {"HSE06": 6.29, "r2SCAN": 5.38}, "below_conduction_band_in_HSE06_eV": 0.29}], "parts_alone": {"Si_Al": {"stable_charges_in_HSE06": [1, -1], "charge_transition_levels": [{"transition": "(+1/-1)", "above_valence_band_eV": {"HSE06": 6.19, "PBE0": 6.59, "r2SCAN": 5.37, "r2SCAN_in_the_large_cell": 5.36}, "below_conduction_band_in_HSE06_eV": 0.38}], "levels_of_metastable_charges_between": [{"transition": "(+1/0)", "above_valence_band_eV": {"HSE06": 6.25, "PBE0": 6.65, "r2SCAN": 5.34, "r2SCAN_in_the_large_cell": 5.34}, "below_conduction_band_in_HSE06_eV": 0.33}, {"transition": "(0/-1)", "above_valence_band_eV": {"HSE06": 6.13, "PBE0": 6.53, "r2SCAN": 5.4, "r2SCAN_in_the_large_cell": 5.38}, "below_conduction_band_in_HSE06_eV": 0.44}]}, "v_O": {"stable_charges_in_HSE06": [2, 0, -1], "charge_transition_levels": [{"transition": "(+2/0)", "above_valence_band_eV": {"HSE06": 3.31, "PBE0": 3.7, "r2SCAN": 2.42, "r2SCAN_in_the_large_cell": 2.42}, "below_conduction_band_in_HSE06_eV": 3.26}, {"transition": "(0/-1)", "above_valence_band_eV": {"HSE06": 6.52, "PBE0": 6.91, "r2SCAN": 5.64, "r2SCAN_in_the_large_cell": 5.63}, "below_conduction_band_in_HSE06_eV": 0.06}], "levels_of_metastable_charges_between": [{"transition": "(+2/+1)", "above_valence_band_eV": {"HSE06": 3.63, "PBE0": 4.01, "r2SCAN": 2.63, "r2SCAN_in_the_large_cell": 2.62}, "below_conduction_band_in_HSE06_eV": 2.94}, {"transition": "(+1/0)", "above_valence_band_eV": {"HSE06": 2.99, "PBE0": 3.38, "r2SCAN": 2.21, "r2SCAN_in_the_large_cell": 2.21}, "below_conduction_band_in_HSE06_eV": 3.58}]}}, "states": [{"method": "HSE06", "charge": 3, "stable_for_fermi_levels_eV": [0.0, 2.54], "net_spin_μB": 0, "structure": "One Si lies between the sites, with 4 O at 1.61 to 1.75 Å. A 4-fold site of Al is empty, 1.07 Å from the Si. A 4-fold site of O is empty, 2.84 Å from the Si. The two empty sites are 1.80 Å apart.", "energy_eV": {"HSE06": 464.848}, "of_which_Kumagai_Oba_correction_eV": 1.557, "nearest_atoms": ["Si 1.05 0.00 -0.77", "O -0.06 0.00 -1.93", "O 1.01 -1.39 0.06", "O 1.00 1.38 0.07", "O 2.80 0.00 -0.84", "Al -3.23 0.00 0.33", "Al -1.36 1.62 2.53", "Al -1.35 -1.62 2.53", "O -1.55 0.00 3.42", "O -3.09 1.37 1.74", "O -3.09 -1.37 1.74", "O 1.90 1.45 -2.77"]}, {"method": "HSE06", "charge": 2, "stable_for_fermi_levels_eV": null, "net_spin_μB": 1, "structure": "One Si lies on a 4-fold site of Al, with 3 O at 1.63 to 1.64 Å. A 3-fold site of O is empty, 1.85 Å from the Si. Its largest moments, in μB, are 0.57 on Si.", "energy_eV": {"HSE06": 468.031}, "of_which_Kumagai_Oba_correction_eV": 0.686}, {"method": "HSE06", "charge": 1, "stable_for_fermi_levels_eV": [2.54, 5.49], "net_spin_μB": 0, "structure": "One Si lies on a 4-fold site of Al, with 3 O at 1.67 to 1.71 Å. A 3-fold site of O is empty, 1.61 Å from the Si.", "energy_eV": {"HSE06": 469.934}, "of_which_Kumagai_Oba_correction_eV": 0.153, "nearest_atoms": ["Si -0.46 -0.64 -0.15", "Al -0.49 1.95 -0.14", "O -0.87 -0.81 -1.76", "O 0.39 -2.08 0.12", "O -1.72 -0.82 1.01", "Al 2.49 0.63 0.52", "O -0.06 0.64 2.70"], "next_state_found": {"method": "HSE06", "higher_by_eV": {"HSE06": 0.21}, "net_spin_μB": 0, "structure": "One Si lies on a 4-fold site of Al, with 3 O at 1.70 to 1.75 Å. A 3-fold site of O is empty, 1.58 Å from the Si."}}, {"method": "HSE06", "charge": 0, "stable_for_fermi_levels_eV": [5.49, 6.02], "net_spin_μB": 1, "structure": "One Si lies on a 4-fold site of Al, with 3 O at 1.69 to 1.75 Å and 1 Al at 2.45 Å. A 3-fold site of O is empty, 1.66 Å from the Si. Its largest moments, in μB, are 0.28 on Al, 0.23 on Al and 0.15 on Si.", "energy_eV": {"HSE06": 475.425}, "of_which_Kumagai_Oba_correction_eV": 0, "nearest_atoms": ["Si -0.52 0.63 -0.16", "Al -0.30 -1.81 -0.09", "O -0.85 0.88 -1.80", "O 0.40 2.06 0.13", "O -1.72 0.90 1.08", "Al 2.41 -0.67 0.49"], "next_state_found": {"method": "HSE06", "higher_by_eV": {"HSE06": 0.05}, "net_spin_μB": 1, "structure": "One Si lies 0.31 Å from a 4-fold site of Al, with 3 O at 1.72 to 1.79 Å and 1 Al at 2.42 Å. A 3-fold site of O is empty, 1.47 Å from the Si. Its largest moments, in μB, are 0.28 on Si, 0.23 on Al and 0.14 on Al."}}, {"method": "HSE06", "charge": -1, "stable_for_fermi_levels_eV": [6.02, 6.49], "net_spin_μB": 0, "structure": "One Si lies on a 4-fold site of Al, with 3 O at 1.71 to 1.77 Å and 1 Al at 2.42 Å. A 3-fold site of O is empty, 1.73 Å from the Si. Of the host's other atoms, these have drawn together: Al–Al from 3.20 to 2.67 Å.", "energy_eV": {"HSE06": 481.443}, "of_which_Kumagai_Oba_correction_eV": 0.216, "nearest_atoms": ["Si -0.56 -0.63 -0.17", "Al -0.08 1.73 -0.05", "O -0.84 -0.91 -1.84", "O 0.41 -2.06 0.12", "O -1.73 -0.95 1.11", "Al 2.36 0.76 0.43"], "next_state_found": {"method": "HSE06", "higher_by_eV": {"HSE06": 0.07}, "net_spin_μB": 0, "structure": "One Si lies 0.57 Å from a 4-fold site of Al, with 3 O at 1.80 to 2.01 Å and 1 Al at 2.36 Å. A 3-fold site of O is empty, 1.19 Å from the Si."}}, {"method": "HSE06", "charge": -2, "stable_for_fermi_levels_eV": null, "net_spin_μB": 1, "structure": "One Si lies 0.93 Å from a 4-fold site of Al, with 2 O at 1.84 to 1.85 Å and 2 Al at 2.41 to 2.46 Å. A 3-fold site of O is empty, 1.17 Å from the Si. Its largest moments, in μB, are 0.33 on Si and 0.17 on Al.", "energy_eV": {"HSE06": 488.417}, "of_which_Kumagai_Oba_correction_eV": 0.799}, {"method": "HSE06", "charge": -3, "stable_for_fermi_levels_eV": null, "net_spin_μB": 0, "structure": "One Si lies 0.99 Å from a 3-fold site of O, with 4 Al at 2.36 to 2.69 Å and 5 O at 2.42 to 2.87 Å. A 6-fold site of Al is empty, 1.09 Å from the Si. Of the host's other atoms, these have drawn together: Al–O from 3.21 to 2.11 Å and O–Al from 3.21 to 2.07 Å.", "energy_eV": {"HSE06": 494.623}, "of_which_Kumagai_Oba_correction_eV": 1.758}, {"method": "HSE06", "charge": -4, "stable_for_fermi_levels_eV": [6.49, 6.58], "net_spin_μB": 1, "structure": "One Si lies 0.99 Å from a 3-fold site of O, with 4 Al at 2.32 to 2.60 Å and 5 O at 2.74 to 2.87 Å. A 6-fold site of Al is empty, 1.06 Å from the Si. Of the host's other atoms, these have drawn together: Al–O from 3.21 to 2.09 Å and O–Al from 3.21 to 2.06 Å. Its largest moments, in μB, are 0.55 on Si.", "energy_eV": {"HSE06": 500.911}, "of_which_Kumagai_Oba_correction_eV": 3.034, "nearest_atoms": ["Si 0.44 0.00 0.29", "O -2.37 0.00 -1.09", "O -0.33 -1.74 -1.79", "O -0.32 1.74 -1.79", "Al 2.23 -1.48 0.38", "Al 2.25 1.47 0.37", "Al -0.40 1.40 2.30", "Al -0.39 -1.41 2.31", "O -1.43 -2.06 0.98", "O -1.43 2.07 0.97"]}, {"method": "HSE06", "charge": -5, "stable_for_fermi_levels_eV": null, "net_spin_μB": 0, "structure": "One Si lies 0.98 Å from a 6-fold site of Al, with 4 Al at 2.30 to 2.58 Å and 5 O at 2.86 to 2.95 Å. A 3-fold site of O is empty, 1.01 Å from the Si. Of the host's other atoms, these have drawn together: Al–O from 3.21 to 2.07 Å and O–Al from 3.21 to 2.04 Å.", "energy_eV": {"HSE06": 507.988}, "of_which_Kumagai_Oba_correction_eV": 4.655}], "search": {"charges_tried": [-5, -4, -3, -2, -1, 0, 1, 2, 3], "r2SCAN_relaxations_in_the_small_cell": 569, "r2SCAN_relaxations_in_the_main_cell": 76, "HSE06_relaxations": 29}, "host_crystal": {"lattice": "relaxed in r²SCAN", "primitive_cell_Å": ["0.0000 2.9092 0.0000", "-1.3529 0.0000 5.4543", "5.9033 -1.4546 -0.0127"], "atoms_Å": ["Al 0.6674 0.0000 1.6106", "Al 3.8830 1.4546 3.8310", "Al 3.7904 0.0000 0.9883", "Al 0.7599 1.4546 4.4533", "O 1.0732 0.0000 3.3170", "O 3.4771 1.4546 2.1246", "O 1.9574 0.0000 0.3608", "O 2.5929 1.4546 5.0808", "O 4.8216 0.0000 4.1177", "O -0.2713 1.4546 1.3239"], "static_permittivity_in_r2SCAN_xx_yy_zz": [8.1, 8.5, 8.4], "supercells": {"small": {"atoms": 100, "nearest_image_Å": 10.2}, "main": {"atoms": 190, "nearest_image_Å": 12.9, "matrix": [[4, -1, 0], [1, -1, -2], [3, 2, 1]], "k_point": [0.188, 0.353, 0.25]}, "large": {"atoms": 380, "nearest_image_Å": 16.2}}}, "notes_on_the_results": {"notes_with_values_in_HSE06_unless_they_name_another_method": ["Si_Al–v_O(+3) was, in r²SCAN, 0.36 eV lower with its parts further apart, which isn't counted.", "Si_Al–v_O(+3) was, in HSE06, 0.32 eV lower with its parts further apart, which isn't counted.", "Si_Al–v_O(-4) may be metastable: in r²SCAN the same atoms are 0.13 eV lower as another defect (but 0.06 eV higher with the charge correction), which isn't counted and wasn't itself searched. There: One Si lies 0.58 Å from a 3-fold site of O, with 4 Al at 2.22 to 2.65 Å and 2 O at 2.69 to 2.86 Å. A 6-fold site of Al is empty, 1.82 Å from the Si. Its largest moments, in μB, are 0.56 on Si.", "Si_Al–v_O(-4) has more electrons than such parts usually hold, near the conduction band, so some may be the host's own.", "Si_Al–v_O(-4) has a charge correction of 3.0 eV, so its energy is less sure."]}, "run_times": ["search of many r²SCAN relaxations, four at a time, in the small cell, 15 runs (99 to 100 atoms): 743 to 1,236 s each on 16 vCPUs (AMD EPYC, Intel Xeon).", "r²SCAN relaxation, in the main cell, 77 runs: 33 to 547 s each on 8 vCPUs (AMD EPYC, Intel Xeon).", "HSE06 band edges, in the primitive cell (10 atoms): 11 s on 32 vCPUs (AMD EPYC).", "r²SCAN band edges, in the primitive cell, 2 runs (10 atoms): 6 to 38 s each on 32 vCPUs (AMD EPYC).", "HSE06 relaxation, in the main cell, 27 runs: 5 to 28 s each on one H100.", "r²SCAN relaxation, in the large cell, 6 runs: 4 to 8 s each on one H100.", "PBE0 relaxation, in the main cell, 6 runs: 5 to 7 s each on one H100.", "PBE0 band edges, in the primitive cell (10 atoms): 12 s on 32 vCPUs (AMD EPYC).", "HSE06 relaxation, in the main cell, 3 runs: 603 to 938 s each on 16 vCPUs (Intel Xeon).", "HSE06 band edges, in the primitive cell (10 atoms): 20 s on 16 vCPUs (Intel Xeon).", "PBE0 band edges, in the primitive cell (10 atoms): 42 s on 16 vCPUs (Intel Xeon)."]}